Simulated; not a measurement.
{"formula": "GaAlAs2", "space_group": "P-4m2", "property": "a dopant's or impurity's charge states, levels and formation energy", "of": {"defect": "interstitial Zn"}, "series": ["Guests between the atoms in GaAlAs2 (P-4m2)", "Zn between the atoms in different crystals"], "results": {"r²SCAN": {"method": {"name": "r²SCAN supercell at one k-point, searched from several starting structures in PBEsol, with more supplied afterwards, corrected for its size, and set against HSE06's band edges, with the energies of the states that are stable or nearly so from a larger supercell of 96 atoms at four k-points", "program": "VASP 6.6.1 for the supercells and the alignment of the band edges, and our DFT code for the host's permittivities, gap in HSE06 and competing phases, with our own scripts for the search, the relaxations and the size correction", "known_error": "As it's run here, against 10 measured levels of interstitials (all in Si or Ge), this method was 0.08 eV off on average, or 7% of the gap (18% at worst), where guessing mid-gap is 27% off. Any that it didn't find in the gap (2) count as at its edge. That passed our mark. The tests of the method as it's run here weren't blind: the calculation, and our rules for which values count, were refined after results on those cases had been seen, though nothing was fitted to them. Formation energies were checked only for 8 interstitial 3d metals in Si, and were 0.43 eV (16%) from measured ones on average, and mostly too low.", "formation_energies": "They are VASP's, all shifted by under 0.01 eV, which is our DFT code's difference from it on single points at a charge of 0, each with its own elements. That is because VASP's PAW files here are lighter."}, "values": {"host_band_gap_in_HSE06_eV": 1.85, "stable_charges": [2, 0], "further_charges_may_be_stable": true, "transition_levels": [{"charges": "+2/0", "above_valence_band_eV": 0.85, "below_conduction_band_eV": 1.0}], "formation_energy_with_fermi_level_at_valence_band_top_eV": {"+2": 0.52, "+1": 1.52, "0": 2.21}, "formation_energy_with_fermi_level_in_mid_gap_eV": 2.21, "growth_for_these_energies": {"favours_the_defect": "most", "chemical_potentials_from_elements_at_0_K_eV": {"Zn": 0.0}, "in_equilibrium_with": ["elemental Zn"]}}, "bader_charges": {"method": "Bader's partition of r²SCAN's density in our DFT code, on VASP's structures and spins, in units of e. They are usually much smaller than formal charges.", "by_the_cell's_charge": {"+2": {"guest": 0.62, "nearest_neighbours": [{"element": "Ga", "count": 2, "mean_charge": 0.78, "in_the_perfect_crystal": 0.79}, {"element": "Al", "count": 4, "mean_charge": 2.1, "in_the_perfect_crystal": 2.11}, {"element": "As", "count": 4, "mean_charge": -1.43, "in_the_perfect_crystal": -1.45}]}, "0": {"guest": 0.54, "nearest_neighbours": [{"element": "Ga", "count": 1, "mean_charge": 0.19, "in_the_perfect_crystal": 0.79}, {"element": "As", "count": 4, "mean_charge": -1.46, "in_the_perfect_crystal": -1.45}]}}}, "second_code": {"method": "Our DFT code repeated the stable states in r²SCAN as single points on VASP's structures and spins, with its own PAW files and its own energies of the elements. It then searched each for a lower electronic state, with the spin free and the atoms held. The structures, the band edges, any change in a larger supercell and any hydrogen-like estimate are taken from the first calculation, so those aren't checked.", "levels_above_valence_band": {"(+2/0)": {"VASP_eV": 0.85, "dft_eV": 0.86, "difference_as_percent_of_the_gap": 1.0}}, "formation_energy_from_the_elements_in_mid_gap": {"VASP_eV": 2.21, "dft_eV": 2.21, "difference_as_percent": 0.0}, "search_by_charge": {"+2": "It found no state more than 0.05 eV lower.", "0": "It found no state more than 0.05 eV lower."}}}, "HSE06": {"method": {"name": "HSE06 supercell at one k-point, with the atoms relaxed from where r²SCAN left them after a search in PBEsol, and from the structures that were supplied afterwards, and corrected for its size, with r²SCAN's changes of energy in a larger supercell of 96 atoms at four k-points", "program": "Our DFT code, after the semilocal runs in VASP 6.6.1, with our own scripts for the search, the relaxations and the size correction", "known_error": "As it's run here, against 9 measured levels of interstitials (all in Si or Ge), this method was 0.13 eV off on average, or 12% of the gap (28% at worst), where guessing mid-gap is 26% off. Any that it didn't find in the gap (2) count as at its edge. That missed our pass mark, since it lacked over a fifth of the levels. It gave no value for 1 more. The tests of the method as it's run here weren't blind: the calculation, and our rules for which values count, were refined after results on those cases had been seen, though nothing was fitted to them."}, "values": {"host_band_gap_eV": 1.85, "stable_charges": [2, 0], "further_charges_may_be_stable": true, "transition_levels": [{"charges": "+2/0", "above_valence_band_eV": 0.89, "below_conduction_band_eV": 0.95}]}}, "DD-RSH-CAM": {"method": {"name": "DD-RSH-CAM supercell at one k-point, with the atoms relaxed from where r²SCAN left them after a search in PBEsol, and from the structures that were supplied afterwards, and corrected for its size, with r²SCAN's changes of energy in a larger supercell of 96 atoms at four k-points", "program": "Our DFT code, after the semilocal runs in VASP 6.6.1, with our own scripts for the search, the relaxations and the size correction", "known_error": "As it's run here, against 9 measured levels of interstitials (all in Si or Ge), this method was 0.23 eV off on average, or 20% of the gap (54% at worst), and mostly too high, where guessing mid-gap is 26% off. Any that it didn't find in the gap (2) count as at its edge. That missed our pass mark, since it lacked over a fifth of the levels. It gave no value for 1 more. The tests of the method as it's run here weren't blind: the calculation, and our rules for which values count, were refined after results on those cases had been seen, though nothing was fitted to them."}, "values": {"host_band_gap_eV": 2.01, "stable_charges": [2, 0], "further_charges_may_be_stable": true, "transition_levels": [{"charges": "+2/0", "above_valence_band_eV": 1.0, "below_conduction_band_eV": 1.01}]}}}, "formation_energy_from_the_elements_in_mid_gap": {"about": "The guest comes from its element at 0 K, and any atom that it replaces returns to its own, so no compound limits their chemical potentials. The Fermi level is in the middle of HSE06's gap, and each method has its own lowest charge there. The elements have r²SCAN's structures and magnetic orders in each method, but for weak moments and moves worth under 0.05 eV, and any change that r²SCAN found in a larger supercell is added in each. Unless it's noted otherwise, the r²SCAN and rev-vdW-DF2 values are VASP's, shifted by our DFT code's difference from it on single points in r²SCAN. The HSE06 value comes from the same code and supercells as its levels, with no dispersion forces. The rev-vdW-DF2 value comes from single points in VASP on r²SCAN's structures and spins, at each charge within 0.5 eV of the lowest in r²SCAN. HSE06's and rev-vdW-DF2's formation energies haven't been checked against measurements.", "r²SCAN": {"program": "VASP, shifted towards our DFT code", "charge": 0, "energy_eV": 2.21}, "HSE06": {"program": "our DFT code", "charge": 0, "energy_eV": 2.18, "by_charge_with_fermi_level_at_valence_band_top_eV": {"+2": 0.4, "0": 2.18}}, "rev-vdW-DF2": {"program": "VASP, shifted towards our DFT code", "charge": 0, "energy_eV": 1.94}, "agreement": {"on_the_sign": "they agree", "spread_eV": 0.27, "spread_as_percent_of_the_mean_size": 13}}, "explaining_quantities": {"about": "These are for the first supercell, and the charges that came out stable, except those whose energy is only an estimate. Each functional relaxes from the last one's structure, and stops once it's predicted to gain under 8 meV more (16 in r²SCAN, after its first step), so distances may be a few hundredths of an Å off its own minimum, or still the last one's. One k-point can split bonds that should be equal, by as much as 6% for a soft centre in a narrow gap, and so a splitting of that size doesn't show a real distortion. A guest's move off its site may be false too. Orbitals are Kohn–Sham ones at the supercell's one k-point, which misses the band edges, and count from that functional's own valence-band top with no correction for the cell's charge, so they aren't transition levels. The nearest atoms needn't all be bonded.", "host_band_edges_on_r²SCAN's_structure_with_the_mean_potentials_aligned": {"r²SCAN": {"valence_band_top_eV": 0.0, "conduction_band_bottom_eV": 1.45}, "HSE06": {"valence_band_top_eV": -0.2, "conduction_band_bottom_eV": 1.65}}, "host_static_permittivity_in_r²SCAN_principal_values": [11.8, 11.8, 11.8], "r²SCAN": {"moments_and_shares": "within VASP's atomic spheres", "by_charge": {"+2": {"no_atom_moved_in_this_functional": true, "nearest_atoms_Å": {"As": [2.49, 2.5, 2.51, 2.52], "Al": [2.9, 2.9, 2.92, 2.92], "Ga": [2.91, 2.94]}, "largest_move_of_a_host_atom_Å": 0.15, "the_cell's_moment_μB": 0, "highest_filled_orbital": {"eV": -0.21, "percent_on_the_guest": 1}, "lowest_empty_orbital": {"eV": 1.2, "percent_on_the_guest": 25}}, "0": {"no_atom_moved_in_this_functional": true, "nearest_atoms_Å": {"As": [2.35, 2.57, 2.58, 2.61], "Ga": [2.51]}, "largest_move_of_a_host_atom_Å": 2.24, "the_cell's_moment_μB": 0, "highest_filled_orbital": {"eV": 0.24, "percent_on_the_guest": 3}, "lowest_empty_orbital": {"eV": 2.02, "percent_on_the_guest": 3}}}}, "HSE06": {"moments_and_shares": "Hirshfeld's and Voronoi's, in our DFT code", "by_charge": {"+2": {"no_atom_moved_in_this_functional": true, "nearest_atoms_Å": {"As": [2.49, 2.5, 2.51, 2.52], "Al": [2.9, 2.9, 2.92, 2.92], "Ga": [2.91, 2.94]}, "largest_move_of_a_host_atom_Å": 0.15, "the_cell's_moment_μB": 0, "highest_filled_orbital": {"eV": -0.25, "percent_on_the_guest": 1}, "lowest_empty_orbital": {"eV": 1.62, "percent_on_the_guest": 18}}, "0": {"nearest_atoms_Å": {"As": [2.36, 2.58, 2.59, 2.63], "Ga": [2.52]}, "largest_move_of_a_host_atom_Å": 2.23, "the_cell's_moment_μB": 0, "highest_filled_orbital": {"eV": 0.31, "percent_on_the_guest": 2}, "lowest_empty_orbital": {"eV": 2.38, "percent_on_the_guest": 2}}}}, "DD-RSH-CAM": {"moments_and_shares": "Hirshfeld's and Voronoi's, in our DFT code", "by_charge": {"+2": {"nearest_atoms_Å": {"As": [2.5, 2.5, 2.51, 2.52], "Al": [2.91, 2.91, 2.93, 2.93], "Ga": [2.92, 2.95]}, "largest_move_of_a_host_atom_Å": 0.15, "the_cell's_moment_μB": 0, "highest_filled_orbital": {"eV": -0.25, "percent_on_the_guest": 0}, "lowest_empty_orbital": {"eV": 1.79, "percent_on_the_guest": 17}}, "0": {"nearest_atoms_Å": {"As": [2.37, 2.59, 2.6, 2.64], "Ga": [2.54]}, "largest_move_of_a_host_atom_Å": 2.23, "the_cell's_moment_μB": 0, "highest_filled_orbital": {"eV": 0.38, "percent_on_the_guest": 2}, "lowest_empty_orbital": {"eV": 2.45, "percent_on_the_guest": 2}}}}}, "structure": {"host": {"relaxed_in": "r²SCAN", "relaxed_by": "our DFT code", "cell": {"a": 4.014, "c": 5.669}, "sites": [["Ga", "1a", 0, 0, 0], ["Al", "1c", 0.5, 0.5, 0.5], ["As", "2g", 0, 0.5, 0.2507]], "starting_structure": "an ordered model of a disordered alloy, made by putting other elements into a structure from the Materials Project or the Crystallography Open Database and relaxing it with the learned potential PET-OMat"}, "defect_in_r²SCAN": {"supercell_vectors_Å": [[-4.014, -8.028, -5.669], [4.014, -8.028, 5.669], [-8.028, 4.014, 5.669]], "the_16_nearest_atoms_from_the_guest_by_charge_Å": {"+2": [["As", 0.0, 2.03, -1.46], ["As", -2.05, -0.02, 1.42], ["As", 2.06, -0.02, 1.43], ["As", 0.0, -2.05, -1.45], ["Al", -2.06, 2.03, -0.02], ["Al", 2.07, 2.03, -0.02], ["Ga", 0.0, -0.03, 2.91], ["Al", 2.06, -2.07, -0.01], ["Al", -2.06, -2.08, -0.01], ["Ga", 0.0, -0.01, -2.94], ["As", -2.0, 4.01, 1.4], ["As", 1.98, 4.02, 1.41], ["As", 0.01, 2.0, 4.25], ["As", -4.03, 1.98, -1.45], ["As", 4.04, 1.99, -1.45], ["As", 0.0, -2.06, 4.26]], "0": [["As", -1.91, 0.01, -1.38], ["Ga", 2.09, 0.01, 1.39], ["As", 0.22, 2.04, 1.55], ["As", 0.22, -2.03, 1.57], ["As", 2.26, 0.03, -1.31], ["Ga", -3.81, 0.01, 0.13], ["Al", -1.8, -1.99, -2.73], ["Al", -1.81, 2.02, -2.72], ["Al", -1.76, 2.01, 2.97], ["Al", -1.76, -2.0, 2.99], ["Ga", 0.25, -4.0, 0.14], ["Al", 2.25, -1.99, -2.69], ["Ga", 0.23, 4.03, 0.14], ["Al", 2.24, 2.04, -2.69], ["Al", 2.23, -2.05, 3.04], ["Al", 2.23, 2.08, 3.04]]}}}, "notes": {"on all the methods": ["Charges from +2 to 0 were calculated, in a supercell of 48 atoms whose images lie 10.6 Å apart. There, at one mean-value k-point, away from Γ, VASP relaxed 45 defect structures with PBEsol, and then, with r²SCAN, the best at each charge that the defect held. A relaxation stops, often at its first step in the second functional, once it is predicted to gain under 4 meV more in the first or 8 meV in the second (16 after its first step), and that gain is counted. One that runs out of steps may have up to 50 meV left. The size correction (after Kumagai and Oba) uses a static permittivity of 11.8. Of the structures in PBEsol, 28 began from random places, at charges of +2, +1 and 0. Where PBEsol left other forms near the best there, the lowest few were relaxed in r²SCAN too. Last, three in PBEsol began from the best structure of a nearby charge. That stage found no clearly lower state that is counted. After all that, one more structure was supplied, since other runs of ours suggested a lower state or a further stable charge. At 0 there was one that we had reached by relaxations, at this charge or others, from a structure that our searches by DFT had found for another guest in this crystal. That one was relaxed in r²SCAN in the first supercell and, if it was sound there, in the larger one, which decides. That lowered r²SCAN's own state by 0.52 eV at 0. Each form that we had reached so was also tried in PBEsol at any nearby charge where it seemed promising, and only the best were supplied.", "No run was made at a negative charge, since the search stops where PBEsol shows no level of the defect's own for more electrons, so such a state isn't ruled out.", "But for what was supplied, only its likeliest places and some random ones were calculated, so a lower one may have been missed.", "A guest that takes a host atom's site, and leaves that atom between the others, can count as this defect too, but the search often misses such forms. The values aren't compared with those of the two as separate defects, which may cost less.", "At a charge of 0 it has in effect taken one Ga's site in the first supercell, so the atom without a site is the host's.", "Only the nearest neighbours are listed, so longer bonds may be left out.", "Every value leaves out spin–orbit coupling, which in r²SCAN narrows the host's gap by 0.10 eV (7%).", "The host was relaxed with its symmetry kept. On a coarser k-mesh that both codes took, VASP's gap with the supercell's PAW files differs from our DFT code's in HSE06 by −0.003 eV (−0.2%), and in DD-RSH-CAM by −0.003 eV (−0.2%).", "DD-RSH-CAM's share of exact exchange comes from the electronic permittivity in r²SCAN, and wasn't made self-consistent. Fitted to the screening in the random-phase approximation on r²SCAN's bands, its inverse range is 1.20 Å⁻¹.", "The search can still miss a lower structure. In 91 settled defects of a random sample, twelve further random starting structures at each charge that they held lowered the least energy at some Fermi level by over 0.1 eV in 11, in r²SCAN's first supercell. The median of those falls was 0.4 eV (17% of the gap), and the largest 1.9 eV. Counting unstable charges too, 27 of 424 states fell by over 0.1 eV. This record's values include no such further random structures.", "To scale any error here, 0.1 eV is 5.4% of this crystal's gap in HSE06. The tests and other runs of ours that the methods' notes cite mostly used earlier builds of the programs."], "on r²SCAN": ["Aligned by the mean electrostatic potential, HSE06's valence-band top lies 0.20 eV below r²SCAN's, and its conduction-band bottom 0.19 eV above r²SCAN's, whose gap is 1.45 eV with the supercell's settings. Unless it is said below, a deep level stays put while those edges move, so its depth changes by that edge's shift.", "With r²SCAN, VASP also relaxed the states that are stable or nearly so in a larger supercell, of 96 atoms whose images lie 13.9 Å apart, and corrected them likewise. That changed their energies by −0.02 eV at +2, −0.02 eV at +1 and 0.00 eV at 0. In that cell they and the perfect crystal were last relaxed with four k-points in place of one, which by itself changed their energies by up to 0.07 eV. The results include those changes, while the structures and the relaxation that follows a capture are the first cell's. Any other charge takes the change of the nearest one that was repeated. Counting from the valence-band top, the first cell alone gave (+2/0) at 0.84 eV.", "The level (+2/0) takes more than one electron at once (negative U), and there the charge +1 lies 0.16 eV higher.", "At a charge of +2, it has 4 As at 2.50 Å, 4 Al at 2.90 to 2.92 Å and 2 Ga at 2.91 to 2.94 Å. At a charge of 0, it has 4 As at 2.35 to 2.61 Å and 1 Ga at 2.51 Å, and one Ga atom has moved 2.2 Å away from it.", "The atoms then move, by 1.4 amu^½ Å in mass-weighted distance, and give 0.14 eV to phonons, so the emission peaks at 0.87 eV. Of that relaxation, 0.05 eV is the correction for the cell's size, mostly for the ions' polarisation beyond it. The motion and its forces are only those within the cell. By the forces that set off that motion, the phonons' mean energy is 31 meV, and so the Huang–Rhys factor is 4.5. That makes the band 0.15 eV wide at half its height in the cold, and 0.21 eV at 300 K. The two states' parabolas cross 1.4 eV up, which is the classical barrier to capture without light. Any error in HSE06's gap passes into these energies. That isn't among the levels above, since the state at a charge of +1 misses being stable by 0.16 eV where it comes nearest. In that state, with one unpaired electron, it has 4 As at 2.52 to 2.55 Å, 4 Al at 2.84 to 2.90 Å and 2 Ga at 2.90 to 2.93 Å. Stiff modes rule the phonons' mean energy, so the Huang–Rhys factor is a lower bound. In our tests of an earlier version of this method in GaN, emission peaks were 0.15 to 0.9 eV too low, or 4 to 26% of its gap.", "The chemical potentials rest on energies at 0 K in r²SCAN, by our DFT code, of the elements, the host and any competing phases, each relaxed within its symmetry and searched for lower magnetic states in small cells. Those phases were picked from lists of known and predicted crystals by earlier calculations and learned potentials' estimates, so one may have been missed. Unmeasured cells that seem to be only the host with a little of the guest weren't counted."], "on HSE06": ["Our DFT code then relaxed the perfect cell and four of the defect's structures in HSE06, on the same lattice. The perfect cell's atoms hardly moved. The valence-band top and the gap of 1.85 eV are HSE06's by our DFT code for the crystal's own cell, whose atoms were relaxed likewise, but on a k-mesh and with its symmetry kept. That hardly changed the gap.", "At each structure's end our DFT code searched for a lower electronic state, with the net spin free. The atoms were held in that search, so it can miss a state that is lower only once they have moved. For the states that count it found none more than 0.03 eV lower.", "Last, this hybrid relaxed the defect straight from each supplied structure. At 0 that gave the state that counts, whose gain on relaxing is from there.", "With r²SCAN, VASP also relaxed the states that are stable or nearly so in a larger supercell, of 96 atoms whose images lie 13.9 Å apart, and corrected them likewise. That changed their energies by −0.02 eV at +2, −0.02 eV at +1 and 0.00 eV at 0. In that cell they and the perfect crystal were last relaxed with four k-points in place of one, which by itself changed their energies by up to 0.07 eV. HSE06 wasn't run in that cell, and its energies at those charges are given the same changes. Any other charge takes the change of the nearest one that was repeated.", "As the Fermi level rises through the gap, the defect's charge goes from +2 to 0. (+2/0) lies 0.89 eV above the valence-band top and 0.95 eV below the conduction-band bottom. It takes more than one electron at once (negative U), and there the charge +1 lies 0.20 eV higher. No negative state was found to be stable in the gap.", "Counting from the valence-band top, the study from r²SCAN's energies, in the same gap, has (+2/0) at 0.85 eV.", "At a charge of +2, it has 4 As at 2.50 Å, 4 Al at 2.90 to 2.92 Å and 2 Ga at 2.91 to 2.94 Å. At a charge of 0, it has 4 As at 2.36 to 2.63 Å and 1 Ga at 2.52 Å, and one Ga atom has moved 2.2 Å away from it.", "The defect's own relaxation in HSE06 gained 0.00 eV at +2, 0.00 eV at +1 and 0.01 eV at 0.", "The following capture's numbers are only for information, and aren't settled, since one of its two states isn't counted as stable. At a charge of +1 the defect can capture a hole from the valence-band top, which frees 1.10 eV. The atoms then move, by 1.4 amu^½ Å in mass-weighted distance, and give 0.14 eV to phonons, so the emission peaks at 0.96 eV. Of that relaxation, 0.05 eV is the correction for the cell's size, mostly for the ions' polarisation beyond it. The motion and its forces are only those within the cell. By the forces that set off that motion, the phonons' mean energy is 32 meV, and so the Huang–Rhys factor is 4.3. That makes the band 0.16 eV wide at half its height in the cold, and 0.21 eV at 300 K. The two states' parabolas cross 1.7 eV up, which is the classical barrier to capture without light. Any error in HSE06's gap passes into these energies. This capture is at the level (+2/+1), 1.10 eV above the valence-band top and 0.75 eV below the conduction-band bottom. That isn't among the levels above, since the state at a charge of +1 misses being stable by 0.20 eV where it comes nearest. In that state, with one unpaired electron, it has 4 As at 2.52 to 2.55 Å, 4 Al at 2.84 to 2.90 Å and 2 Ga at 2.90 to 2.93 Å."], "on DD-RSH-CAM": ["Our DFT code then relaxed the perfect cell and four of the defect's structures in DD-RSH-CAM, on the same lattice. The perfect cell's atoms moved by up to 0.01 Å, which gained 0.01 eV, and the defect's structures were given the same moves beforehand. The valence-band top and the gap of 2.01 eV are DD-RSH-CAM's by our DFT code for the crystal's own cell, whose atoms were relaxed likewise, but on a k-mesh and with its symmetry kept. That narrowed the gap by 0.01 eV. DD-RSH-CAM's share of exact exchange falls from 100% at short range to 10% at long range, which is the inverse of the crystal's electronic permittivity, and is half way between at 0.4 Å.", "At each structure's end our DFT code searched for a lower electronic state, with the net spin free. The atoms were held in that search, so it can miss a state that is lower only once they have moved. For the states that count it found none more than 0.03 eV lower.", "Last, this hybrid relaxed the defect straight from each supplied structure. At 0 that gave the state that counts, whose gain on relaxing is from there.", "With r²SCAN, VASP also relaxed the states that are stable or nearly so in a larger supercell, of 96 atoms whose images lie 13.9 Å apart, and corrected them likewise. That changed their energies by −0.02 eV at +2, −0.02 eV at +1 and 0.00 eV at 0. In that cell they and the perfect crystal were last relaxed with four k-points in place of one, which by itself changed their energies by up to 0.07 eV. DD-RSH-CAM wasn't run in that cell, and its energies at those charges are given the same changes. Any other charge takes the change of the nearest one that was repeated.", "It takes more than one electron at once (negative U), and there the charge +1 lies 0.20 eV higher. No negative state was found to be stable in the gap.", "Counting from the valence-band top, the study from r²SCAN's energies, in HSE06's gap of 1.8 eV, has (+2/0) at 0.85 eV. That puts (+2/0) 1.00 eV below HSE06's conduction-band bottom.", "At a charge of +2, it has 4 As at 2.51 Å, 4 Al at 2.92 Å and 2 Ga at 2.92 to 2.95 Å. At a charge of 0, it has 4 As at 2.37 to 2.64 Å and 1 Ga at 2.54 Å, and one Ga atom has moved 2.2 Å away from it.", "The defect's own relaxation in DD-RSH-CAM gained 0.01 eV at +2, 0.01 eV at +1 and 0.02 eV at 0.", "The following capture's numbers are only for information, and aren't settled, since one of its two states isn't counted as stable. At a charge of +1 the defect can capture a hole from the valence-band top, which frees 1.20 eV. The atoms then move, by 1.2 amu^½ Å in mass-weighted distance, and give 0.11 eV to phonons, so the emission peaks at 1.09 eV. Of that relaxation, 0.04 eV is the correction for the cell's size, mostly for the ions' polarisation beyond it. The motion and its forces are only those within the cell. They relax too little within the cell for the phonons' energy to be told from noise, but by a classical estimate the band is 0.17 eV wide at half its height at 300 K. As it came, that energy is 32 meV, for a Huang–Rhys factor of 3.4, which is only for information. The two states' parabolas cross 2.8 eV up, which is the classical barrier to capture without light. Any error in DD-RSH-CAM's gap passes into these energies. This capture is at the level (+2/+1), 1.20 eV above the valence-band top and 0.82 eV below the conduction-band bottom. That isn't among the levels above, since the state at a charge of +1 misses being stable by 0.20 eV where it comes nearest. In that state, with one unpaired electron, it has 4 As at 2.53 Å, 4 Al at 2.86 to 2.91 Å and 2 Ga at 2.91 to 2.94 Å."]}, "run_times": ["HSE06 single point, with a search for lower states, in our DFT code, 2 runs (48 to 49 atoms): 100 to 123 s each on 8 vCPUs (AMD EPYC, Intel Xeon).", "HSE06 relaxation, with a search for lower states, in our DFT code, 4 runs (48 to 49 atoms): 65 to 307 s each on 8 vCPUs (AMD EPYC).", "HSE06 band edges of the host in our DFT code (4 atoms): 5 s on 16 vCPUs (AMD EPYC).", "HSE06 relaxation of the host's own cell in our DFT code (4 atoms): 9 s on 8 vCPUs (AMD EPYC).", "HSE06 band edges of the host in our DFT code (4 atoms): 15 s on 8 vCPUs (Intel Xeon).", "DD-RSH-CAM single point, with a search for lower states, in our DFT code, 2 runs (48 to 49 atoms): 137 to 183 s each on 8 vCPUs (AMD EPYC, Intel Xeon).", "DD-RSH-CAM relaxation, with a search for lower states, in our DFT code, 4 runs (48 to 49 atoms): 120 to 386 s each on 8 vCPUs (AMD EPYC, Intel Xeon).", "DD-RSH-CAM band edges of the host in our DFT code (4 atoms): 6 s on 16 vCPUs (AMD EPYC).", "DD-RSH-CAM relaxation of the host's own cell in our DFT code (4 atoms): 11 s on 8 vCPUs (AMD EPYC).", "DD-RSH-CAM band edges of the host in our DFT code (4 atoms): 22 s on 8 vCPUs (Intel Xeon).", "HSE06 relaxation, with a search for lower states, in our DFT code (49 atoms): 12 s on one H100.", "DD-RSH-CAM relaxation, with a search for lower states, in our DFT code (49 atoms): 18 s on one H100.", "HSE06 single point of a reference in our DFT code (2 atoms): 15 s on 8 vCPUs (AMD EPYC).", "r²SCAN single point, with a search for lower states, in our DFT code, 3 runs (48 to 49 atoms): 27 to 68 s each on 8 vCPUs (AMD EPYC, AMD EPYC 9755, Intel Xeon).", "r²SCAN single point of a reference in our DFT code (2 atoms): 4 s on 8 vCPUs (AMD EPYC)."]}